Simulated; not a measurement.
{"formula": "SrAg6Al2", "space_group": "P4/mmm", "property": "orbital make-up of the electronic states", "method": {"name": "r²SCAN, with Löwdin's projections of the states", "program": "our DFT code", "known_error": "In our tests on 61 crystals, our DFT code and VASP agreed within 0.05 eV on a centre and 1 point on a share nine times in ten, but another choice of orbitals often changes a share by 10 to 60% of itself, and typically moves a centre by 0.1 eV, or by 0.3 for an early metal's d and 0.7 for a metal's p."}, "notes": ["Our DFT code projects the states on free atoms' orbitals, made orthogonal by Löwdin's method, and our own script averages over energy, so counts and shares are approximate.", "A shell's centre is the mean energy of the middle 80% of its filled states, over all its element's atoms, and its marks are the means around their 10% and 90% points. Its count includes its share of the bonds, so a formally empty shell has one too.", "Energies are from the Fermi level, and states are counted down to −12 eV, or −17 for Al 3p. A shell may have gaps between its marks, so its centre is a mean and needn't be a level. Weight in a distant band can pull a mark far out, and the centre too.", "Densities of states are of both spins, and are converged to about 5%, except beside narrow peaks and in dips. Those at the Fermi level are averaged over about 0.1 eV, so beside a steep edge they take in its tail.", "The rest of the states lies in shells that aren't named, such as most elements' outer s, or in no orbital, as between the atoms. Most metals' empty p shells aren't projected on, so their neighbours' counts and shares take in part of that weight.", "The empty d shell of Sr is projected on for the shares, and not for the counts.", "The d shell of Sr is wide enough to take in part of the neighbours' states, so its weight at the Fermi level can be too high."], "values": {"filled_shells": {"Ag 4d": {"electrons_per_atom": 9.8, "centre_eV": -4.95, "lower_mark_eV": -6.1, "upper_mark_eV": -3.7}, "Al 3p": {"electrons_per_atom": 2.8, "centre_eV": -2.38, "lower_mark_eV": -5.9, "upper_mark_eV": -0.4}}, "states_at_the_fermi_level_per_eV_per_atom": 0.38, "mean_states_per_eV_per_atom_in_ranges_from_the_fermi_level": {"−1.5 to 0 eV": 0.35, "−0.3 to 0 eV": 0.35, "0 to 0.3 eV": 0.38, "0 to 1.5 eV": 0.33}, "shares_at_the_fermi_level_percent": {"Al 3p": 39, "Sr 4d": 15, "Ag 4d": 8, "the rest": 38}, "states_at_the_fermi_level_per_eV_per_atom_of_its_element": {"Sr 4d": 0.51, "Ag 4d": 0.047, "Al 3p": 0.66}}, "structure": {"cell": {"a": 4.591, "c": 8.592}, "sites": [["Sr", "1a", 0, 0, 0], ["Ag", "1b", 0, 0, 0.5], ["Ag", "1d", 0.5, 0.5, 0.5], ["Ag", "4i", 0, 0.5, 0.304], ["Al", "2h", 0.5, 0.5, 0.1556]], "relaxed_in": "r²SCAN", "starting_structure": "a calculated one from the Alexandria database"}, "ground_state": {"method": "r²SCAN", "program": "our DFT code", "energy_above_hull_meV_per_atom": 64, "magnetic_order": "none"}, "notes_on_the_results": {"notes": ["Within 1.5 eV of the Fermi level the density of states, per eV and atom and averaged over about 0.1 eV, is highest (0.41) at −0.45 eV. Within 1.5 eV of the Fermi level it is lowest (0.30) at −1.25 eV."]}, "run_times": {"this_property": ["Our DFT code, r²SCAN single point with density of states, 2 runs (9 atoms, 256 k-points, 1,568-point k-mesh for the density of states): 14 to 15 s each on 16 vCPUs (AMD EPYC).", "Of these, the runs added for the analysis of the shells (methods run: r²SCAN) used 4.0 vCPU-minutes.", "Of these, the runs added for the analysis of the Fermi level (methods run: r²SCAN) used 3.7 vCPU-minutes.", "A calculation may also rest on runs that weren't added for it."]}}